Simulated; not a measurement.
{"formula": "Mg4W2O9", "space_group": "C2/c", "property": "surface energy and band edges", "of": {"face": "(0 0 1)", "termination": "Mg, with 3 O at 0.94 Å beneath it as cut"}, "method": {"name": "r²SCAN+U (U = 3 eV on W) on a slab, with HSE06 for the band edges that are marked so", "program": "dft", "known_error": "Magnets with a gap are untested, and on ten faces of other crystals ionisation energies were on average 0.8 eV too low in r²SCAN and 0.4 eV off in HSE06, and up to 1.7 and 1.1 too low. No slab in those tests had a U."}, "notes": ["Those differ slightly, which adds to the error of any difference between the runs, and can by itself fail a check.", "The slab was started in the crystal's magnetic order, and no other was tried at the face.", "The band edges are the crystal's own, and leave out the face's states in the gap.", "The moments are sizes, for each element's outermost atoms, however deep those lie. Each is within a sphere whose radius is about 0.4 of its atom's shortest bond, so a change in that bond at the face changes the value by that alone.", "The cut breaks 26.0 Mg–O (2.08 to 2.22 Å) bonds per nm², for the two new faces together.", "In the slab's middle, the orbitals that have a U started from the crystal's own filling. Near its faces they went on from a thinner slab's, which had started from that too. The free atoms were slightly shaken. The outer ions' other fillings weren't searched, and one may lie lower.", "The slab is bare and stoichiometric. A learned potential (PET-OMat) chose its cut and starting positions, from which r²SCAN+U relaxed it, with its middle held. A reconstruction may have been missed.", "The values leave out spin–orbit coupling.", "The remaining notes are on the crystal's structure and ground state.", "The gap in r²SCAN+U may be too narrow, but a U on Mo or W can also open a gap in a crystal that is really a metal.", "The magnetic orders were compared without spin–orbit coupling, which is strong on W, and can change which is lowest.", "r²SCAN+U can choose the wrong magnetic order, or give one to a crystal that really has none.", "A U can give moments to a compound with one d electron that really has none, as it does the metal SrVO₃, and VO₂, whose ions really pair."], "caution": "Some of these results are doubtful; see the notes after them.", "values": {"surface_energy_J_per_m2": 1.22, "ionisation_energy_eV": 3.24, "electron_affinity_eV": 1.68, "ionisation_energy_hse06_eV": 3.05, "electron_affinity_hse06_eV": 1.49, "gap_at_face_eV": 1.45, "filled_surface_states_above_valence_top_eV": 0.11, "tensile_surface_stress_averaged_over_directions_N_per_m": -2.5, "outer_atoms_move_out_from_slab_middle_A": {"Mg": -0.59}, "moment_within_spheres_of_topmost_atoms_μB": {"W": 0.38}, "their_moment_within_spheres_in_the_crystal_μB": {"W": 0.39}}, "structure": {"cell": {"a": 8.996, "b": 5.123, "c": 13.932, "beta": 90.87}, "sites": [["Mg", "8f", 0.1694, 0.0043, 0.3109], ["Mg", "8f", 0.1724, 0.0027, 0.5177], ["W", "8f", 0.0031, 0.493, 0.6444], ["O", "4e", 0, 0.2174, 0.25], ["O", "8f", 0.0119, 0.1749, 0.9137], ["O", "8f", 0.1481, 0.3564, 0.751], ["O", "8f", 0.1549, 0.301, 0.4165], ["O", "8f", 0.1741, 0.3466, 0.0857]], "relaxed_in": "r²SCAN+U (U = 3 eV on W)", "starting_structure": "a calculated one from the Alexandria database", "slab": {"atoms": 60, "thickness_A": 27.9, "surface_cell": {"a": 5.12, "b": 5.18, "gamma": 119.7}}}, "ground_state": {"method": "r²SCAN+U", "program": "dft", "energy_above_hull_meV_per_atom": 64, "magnetic_order": "ferromagnetic", "kind_of_order_is_decided_in_this_method": false}, "notes_on_the_results": {"notes": ["In HSE06 the crystal and the slab may have their open shells in different states, so its band edges are less sure.", "The remaining notes are on the crystal's structure and ground state.", "The lowest calculated mixture of competing phases rests on the fitted energy of W, with which that metal's compounds are usually off by 0.1 eV for each of its atoms, and seldom by over 0.3. Alloys and other metal-rich compounds of W are left out in r²SCAN+U, and one of them might lower the mixture.", "The magnetic order is undecided, since the lowest states are too close to rank with confidence.", "The gap depends on the order: in r²SCAN+U and on the same k-points, another state, with opposed spins and no net moment, has a gap that is 0.08 eV wider.", "A U works against bonds between atoms of Mo or W, and favours moments in their place. In this crystal, atoms of Mo or W have moments, and their polyhedra share edges or faces. Not all such neighbours really bond. But if these do, their moments, their couplings and the gap may be false, and a form with shorter bonds may be more stable. An oxide may also seem much more stable than it is: of 36 with such moments, the U lowered the energy above the hull in 28, and by over 100 meV per atom in 11."]}, "run_times": {"this_property": ["The learned potential PET-OMat, first guess at the structure, which DFT may not use (30 atoms): 11 s on 4 vCPUs (AMD EPYC).", "The learned potential PET-OMat, screening and relaxations of candidate slabs, 4 runs: from 2.1 min (at most 96 atoms, 1 face) to 16 min (at most 200 atoms, 7 faces) on 16 vCPUs, summing to 27 min.", "r²SCAN+U relaxation in a fixed cell, 8 runs (spin-polarised): from 54 s (30 atoms, 32 k-points, 9 steps) to 13 min (150 atoms, 8 k-points, cell with vacuum, 8 steps) on 16 vCPUs (AMD EPYC), summing to 29 min.", "r²SCAN+U single point, 10 runs (spin-polarised): from 10 s (30 atoms, 32 k-points) to 3.4 min (150 atoms, 8 k-points, cell with vacuum) on 16 vCPUs (AMD EPYC), summing to 9.4 min.", "r²SCAN+U single point with band energies, 3 runs (spin-polarised): from 12 s (30 atoms, 30 k-points, bands at 1 k-point) to 19 min (150 atoms, 8 k-points, bands at 22 k-points, cell with vacuum) on 16 vCPUs, summing to 21 min.", "HSE06 single point with band energies (30 atoms, 30 k-points, bands at 3 k-points, spin-polarised): 1.7 min on 16 vCPUs (AMD EPYC).", "PBEsol+U single point, 2 runs (30 atoms, 9 k-points, spin-polarised): 8 to 9 s each on 4 vCPUs (AMD EPYC).", "PBEsol+U search for the lowest filling of the orbitals (30 atoms, 9 k-points, spin-polarised, light settings): 1.8 min on 4 vCPUs (AMD EPYC).", "HSE06 single point with band energies (30 atoms, 30 k-points, bands at 3 k-points, spin-polarised): 5.4 min on 16 vCPUs (AMD EPYC).", "HSE06 single point (30 atoms, 9 k-points, spin-polarised, cell with vacuum): 6.8 min on 16 vCPUs (AMD EPYC).", "HSE06 single point (90 atoms, 3 k-points, spin-polarised, cell with vacuum): 58 min on 32 vCPUs (AMD EPYC).", "Together these used 58 vCPU-hours.", "These runs were for 3 cuts of its faces together."]}}